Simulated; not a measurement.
{"material": "HfO2 with Ce on 12.5% of the cation sites, with the dopants in quasi-random arrangement 3, stress-free", "wanted": "its permittivity, stiffness and piezoelectric constants", "series": ["HfO2 with 4 Ce on cation sites, in a cell of 32 formula units, stress-free: the dopants' arrangement changes", "HfO2 with 4 X on cation sites, in a cell of 32 formula units, with the dopants in quasi-random arrangement 3, stress-free: the element X changes", "HfO2 with n Ce on cation sites, in a cell of 32 formula units, with the dopants in quasi-random arrangement 3, stress-free: the number n changes"], "method": "Plane-wave PAW DFT in our DFT code, at 0 K, in a neutral periodic cell of 32 formula units, Hf28Ce4O64, with a smooth cutoff centred at 570 eV (510 in HSE06). Structures were searched with the learned potential PET-MAD, and relaxed on the forces of r²SCAN+rVV10. The cations are in one fixed quasi-random arrangement. The search for the tetragonal phase leans against forms in which Hf and Zr lose their eighth bond, so such a form can lie lower. The cell's edges are relaxed and its angles held, but for the monoclinic one. Values in r²SCAN, PBEsol, LDA and HSE06 are each relaxed again in that functional, on its own lattice. Gaps are between the last filled and the first empty level on four k-points that include Γ, after a search for lower electronic states. Optical permittivities and Born charges are by perturbation theory, on k-points that our DFT code refines. The ions' harmonic response, the stiffness and the Berry phases are by finite differences on the k-point (¼, ¼, ¼), and in HSE06 on those four points.", "definitions": "Permittivities are relative and at fixed strain, stiffnesses are at fixed field, and piezoelectric constants are the proper ones. All are those of one domain, with no part from moving walls, hopping defects or a change of phase. Axes 1, 2 and 3 are x, y and z, which lie along or near each cell's a, b and c. In the polar phase a is the long axis, and c points along the polarisation as counted from the fluorite structure. The tetragonal phase has a cell like the fluorite's, and its fourfold axis is that of its largest shift, which is usually a. d33f is along c, with the plane across it clamped. A mean is a third of the trace. The effective polar frequency is that at which one vibration with all the Born charges' strength would give the ions' part of the permittivity. The shifts are means along axis 3, for a field or a strain along it, and linearity is tested only there. Coordinations are Hoppe's effective ones.", "known_errors": ["Mean errors of r²SCAN+rVV10 against measurements at room temperature, with marks that were set beforehand: monoclinic and polar fluorites' static permittivity, 17% on 4 values (mark 25%); bulk yttria-stabilised zirconia's static permittivity, 21% on 4 values (mark 20%) and 44% on 1 change with doping, which misses; doped tetragonal and cubic films' static permittivity, 41% on 6 values (mark 25%), which misses; yttria-stabilised zirconia's optical permittivity, 9% on 1 value (mark 10%).", "For HfO2 and its alloys alone, the sizes were off by these amounts: static permittivity −31 to +145% (8 values).", "For ZrO2 and its alloys alone, the sizes were off by these amounts: static permittivity −11 to +27% (6 values); optical permittivity +9% (1 value).", "Laboratories differ by up to about half on these permittivities. Stiffnesses, piezoelectric constants, strained films and uncompensated vacancies weren't checked against measurements.", "Against denser k-meshes, in one or two doped cells, the semilocal permittivities, stiffnesses and e33 moved by 0.2% at most, and the shears' e by under 2%, but the one k-point splits tetragonal HfO2's two equal principal values by up to 6%.", "In 16 polar cells VASP, along our DFT code's patterns of shifts, differed on average by 2.9% in the ions' part of ε33, 3.7% in e33 and 0.6% in C33.", "In 3 doped hafnias, the standard deviation between two or three quasi-random arrangements was 0 to 2% in the monoclinic phase's mean static permittivity, 1 to 5% in the polar one's, 18 to 39% in the tetragonal one's and 7 to 43% in e33.", "In 5 doped zirconias, the standard deviation between two or three quasi-random arrangements was 0 to 1% in the monoclinic phase's mean static permittivity, 1 to 10% in the polar one's, 2 to 7% in the tetragonal one's and 3 to 32% in e33."], "doubts": ["Some of these results are doubtful; see the notes after them."], "phases": {"polar orthorhombic (Pca2₁)": {"mean_static_permittivity": {"r²SCAN+rVV10": 23.7, "r²SCAN": 24.4, "PBEsol": 25.2, "LDA": 24.1, "HSE06": 23.4}, "static_permittivity_11_22_33": {"r²SCAN+rVV10": [20.7, 25.0, 25.2], "r²SCAN": [21.2, 26.0, 26.0], "PBEsol": [22.1, 27.1, 26.5], "LDA": [21.0, 25.7, 25.4], "HSE06": [20.2, 24.8, 25.4]}, "mean_optical_permittivity": {"r²SCAN+rVV10": 5.02, "r²SCAN": 5.0, "PBEsol": 5.5, "LDA": 5.52, "HSE06": 4.57}, "e33_C_per_m2": {"r²SCAN+rVV10": -1.64, "r²SCAN": -1.46, "PBEsol": -1.53, "LDA": -1.72, "HSE06": -1.45}, "e31_C_per_m2": {"r²SCAN+rVV10": -1.49, "r²SCAN": -1.76, "PBEsol": -1.39, "LDA": -1.09, "HSE06": -1.82}, "e32_C_per_m2": {"r²SCAN+rVV10": -1.41, "r²SCAN": -1.4, "PBEsol": -1.33, "LDA": -1.28, "HSE06": -1.41}, "e15_C_per_m2": {"r²SCAN+rVV10": -0.18, "r²SCAN": -0.25, "PBEsol": -0.16, "LDA": -0.07, "HSE06": -0.28}, "e24_C_per_m2": {"r²SCAN+rVV10": 0.66, "r²SCAN": 0.64, "PBEsol": 0.7, "LDA": 0.76, "HSE06": 0.56}, "d33_pm_per_V": {"r²SCAN+rVV10": -2.9, "r²SCAN": -2.2, "PBEsol": -2.8, "LDA": -3.6, "HSE06": -2.1}, "d31_pm_per_V": {"r²SCAN+rVV10": -2.3, "r²SCAN": -3.7, "PBEsol": -2.2, "LDA": -0.8, "HSE06": -4.1}, "d32_pm_per_V": {"r²SCAN+rVV10": -1.6, "r²SCAN": -1.5, "PBEsol": -1.6, "LDA": -1.6, "HSE06": -1.4}, "d15_pm_per_V": {"r²SCAN+rVV10": -2.1, "r²SCAN": -3.1, "PBEsol": -2.0, "LDA": -0.8, "HSE06": -3.6}, "d24_pm_per_V": {"r²SCAN+rVV10": 7.3, "r²SCAN": 7.3, "PBEsol": 8.4, "LDA": 8.6, "HSE06": 6.1}, "d33f_pm_per_V": {"r²SCAN+rVV10": -4.26, "r²SCAN": -3.76, "PBEsol": -4.12, "LDA": -4.44, "HSE06": -3.63}, "C11_C22_C33_GPa": {"r²SCAN+rVV10": [375, 398, 386], "r²SCAN": [351, 396, 390], "PBEsol": [359, 382, 374], "LDA": [395, 402, 388], "HSE06": [346, 407, 401]}, "C23_C13_C12_GPa": {"r²SCAN+rVV10": [138, 122, 153], "r²SCAN": [137, 113, 142], "PBEsol": [136, 122, 149], "LDA": [146, 140, 168], "HSE06": [138, 108, 140]}, "C44_C55_C66_GPa": {"r²SCAN+rVV10": [91, 87, 124], "r²SCAN": [89, 80, 119], "PBEsol": [84, 80, 116], "LDA": [89, 88, 125], "HSE06": [91, 78, 119]}, "Hill_bulk_and_shear_moduli_GPa": {"r²SCAN+rVV10": [220, 108], "r²SCAN": [213, 105], "PBEsol": [214, 102], "LDA": [232, 108], "HSE06": [213, 107]}, "gap_eV": {"r²SCAN+rVV10": 2.32, "r²SCAN": 2.28, "PBEsol": 2.04, "LDA": 2.1, "HSE06": 4.04}, "lattice_constants_A": {"r²SCAN+rVV10": [5.272, 5.075, 5.103], "r²SCAN": [5.288, 5.087, 5.119], "PBEsol": [5.265, 5.073, 5.101], "LDA": [5.217, 5.034, 5.059], "HSE06": [5.285, 5.086, 5.116]}, "what_explains_them_in_r²SCAN+rVV10": {"volume_per_cation_site_A3": 34.13, "density_g_per_cm3": 10.006, "by_element": {"Ce": {"coordination": 6.7, "bond_A": 2.263, "bader_charge_e": 2.41, "mean_born_charge_e": 5.51, "shift_against_O_pm_per_MV_per_cm": 1.08, "shift_against_O_pm_per_percent_of_strain": -1.79}, "Hf": {"coordination": 6.8, "bond_A": 2.136, "bader_charge_e": 2.73, "mean_born_charge_e": 5.27, "shift_against_O_pm_per_MV_per_cm": 0.8, "shift_against_O_pm_per_percent_of_strain": -1.09}, "O": {"coordination": 3.4, "bond_A": 2.146, "bader_charge_e": -1.35, "mean_born_charge_e": -2.65}}, "largest_shear_stress_that_the_held_shape_leaves_GPa": 0.5, "anions'_mean_polar_shift_A": 0.27, "effective_polar_frequency_per_cm": 293, "ions'_part_of_the_permittivity_33": {"linear": 20.3, "between fields of ±1 MV/cm": 20.3}, "with_the_ions_clamped": {"e33_C_per_m2": 0.62, "C33_GPa": 436}, "ions'_part_of_e33_C_per_m2": {"linear": -2.26, "between strains of ±0.5%": -2.26}}, "second_code": {"method": "VASP 6.6.1, in r²SCAN+rVV10 at 600 eV on a shifted 2×2×2 k-mesh, from its own forces, stresses and Berry phases at our DFT code's structure, with the ions free only along our DFT code's patterns of shifts", "ions'_part_of_the_permittivity_33": {"our DFT code": 20.28, "VASP": 19.68}, "e33_C_per_m2": {"our DFT code": -1.64, "VASP": -1.66}, "C33_GPa": {"our DFT code": 386, "VASP": 389}}}, "tetragonal (P4₂/nmc)": {"mean_static_permittivity": {"r²SCAN+rVV10": 37.1, "r²SCAN": 32.8, "PBEsol": 41.5, "LDA": 33.8, "HSE06": 26.7}, "static_permittivity's_principal_values": {"r²SCAN+rVV10": [27.4, 34.7, 49.3], "r²SCAN": [26.6, 33.8, 38.0], "PBEsol": [29.8, 36.0, 58.8], "LDA": [29.4, 32.8, 39.2], "HSE06": [25.0, 25.8, 29.2]}, "mean_optical_permittivity": {"r²SCAN+rVV10": 5.09, "r²SCAN": 5.07, "PBEsol": 5.57, "LDA": 5.59, "HSE06": 4.61}, "gap_eV": {"r²SCAN+rVV10": 2.31, "r²SCAN": 2.25, "PBEsol": 2.06, "LDA": 2.1, "HSE06": 3.93}, "lattice_constants_A": {"r²SCAN+rVV10": [5.162, 5.129, 5.128], "r²SCAN": [5.18, 5.141, 5.142], "PBEsol": [5.157, 5.123, 5.123], "LDA": [5.11, 5.081, 5.079], "HSE06": [5.17, 5.144, 5.145]}, "share_of_Hf_and_Zr_with_eight_bonds_of_those_that_vacancies_allow": {"r²SCAN+rVV10": 0.43, "r²SCAN": 0.21, "PBEsol": 0.39, "LDA": 0.43, "HSE06": 0.18}, "no_value": {"r²SCAN+rVV10": "It's unstable against some strain, so nothing that rests on its stiffness is given."}, "what_explains_them_in_r²SCAN+rVV10": {"volume_per_cation_site_A3": 33.94, "density_g_per_cm3": 10.063, "by_element": {"Ce": {"coordination": 7.6, "bond_A": 2.311, "bader_charge_e": 2.41, "mean_born_charge_e": 5.31, "shift_against_O_pm_per_MV_per_cm": 1.08}, "Hf": {"coordination": 6.7, "bond_A": 2.138, "bader_charge_e": 2.74, "mean_born_charge_e": 5.31, "shift_against_O_pm_per_MV_per_cm": 1.41}, "O": {"coordination": 3.4, "bond_A": 2.154, "bader_charge_e": -1.35, "mean_born_charge_e": -2.66}}, "largest_shear_stress_that_the_held_shape_leaves_GPa": 0.8, "anions'_mean_tetragonal_shift_along_a_b_c_A": [0.19, 0.06, 0.11], "effective_polar_frequency_per_cm": 222, "ions'_part_of_the_permittivity_33": {"linear": 32.6, "between fields of ±1 MV/cm": 35.0}}}, "monoclinic (P2₁/c)": {"mean_static_permittivity": {"r²SCAN+rVV10": 19.1, "r²SCAN": 19.6, "PBEsol": 20.1, "LDA": 19.2, "HSE06": 18.7}, "static_permittivity's_principal_values": {"r²SCAN+rVV10": [16.1, 19.7, 21.5], "r²SCAN": [16.7, 20.0, 22.0], "PBEsol": [17.0, 20.5, 22.7], "LDA": [16.1, 19.7, 21.7], "HSE06": [16.1, 19.0, 20.9]}, "mean_optical_permittivity": {"r²SCAN+rVV10": 4.84, "r²SCAN": 4.8, "PBEsol": 5.26, "LDA": 5.3, "HSE06": 4.4}, "Hill_bulk_and_shear_moduli_GPa": {"r²SCAN+rVV10": [163, 88]}, "gap_eV": {"r²SCAN+rVV10": 2.43, "r²SCAN": 2.39, "PBEsol": 2.15, "LDA": 2.22, "HSE06": 4.17}, "lattice_constants_A": {"r²SCAN+rVV10": [5.308, 5.155, 5.226], "r²SCAN": [5.36, 5.182, 5.213], "PBEsol": [5.325, 5.163, 5.212], "LDA": [5.263, 5.116, 5.18], "HSE06": [5.361, 5.187, 5.204]}, "what_explains_them_in_r²SCAN+rVV10": {"angles_deg": [90.0, 90.0, 98.9], "volume_per_cation_site_A3": 35.32, "density_g_per_cm3": 9.67, "by_element": {"Ce": {"coordination": 6.7, "bond_A": 2.248, "bader_charge_e": 2.41, "mean_born_charge_e": 5.5, "shift_against_O_pm_per_MV_per_cm": 0.61}, "Hf": {"coordination": 6.7, "bond_A": 2.133, "bader_charge_e": 2.72, "mean_born_charge_e": 5.2, "shift_against_O_pm_per_MV_per_cm": 0.55}, "O": {"coordination": 3.4, "bond_A": 2.144, "bader_charge_e": -1.34, "mean_born_charge_e": -2.62}}, "effective_polar_frequency_per_cm": 330, "ions'_part_of_the_permittivity_33": {"linear": 14.8, "between fields of ±1 MV/cm": 14.8}}}}, "changes": {"from": "HfO2 with Ce on 12.5% of the cation sites, stress-free", "the polar phase's mean static permittivity": {"r²SCAN+rVV10": 0.2, "r²SCAN": 0.1, "PBEsol": 0.2, "LDA": 0.3, "HSE06": 0.0, "methods_agree_on_the_sign": "too close to tell"}, "the polar phase's e33, in C/m²": {"r²SCAN+rVV10": -0.07, "r²SCAN": -0.04, "PBEsol": -0.06, "LDA": -0.12, "HSE06": -0.02, "methods_agree_on_the_sign": "yes"}, "the polar phase's d33 with its plane clamped, in pm/V": {"r²SCAN+rVV10": -0.19, "r²SCAN": -0.1, "PBEsol": -0.19, "LDA": -0.32, "HSE06": -0.04, "methods_agree_on_the_sign": "too close to tell"}, "the tetragonal phase's mean static permittivity": {"r²SCAN+rVV10": 10.8, "r²SCAN": 5.4, "PBEsol": 13.0, "LDA": 7.0, "HSE06": -0.2, "methods_agree_on_the_sign": "too close to tell", "note": "In at least one method the other case's tetragonal cell is far from its pure phase."}, "the monoclinic phase's mean static permittivity": {"r²SCAN+rVV10": 0.0, "r²SCAN": 0.0, "PBEsol": 0.0, "LDA": 0.0, "HSE06": 0.0, "methods_agree_on_the_sign": "too close to tell"}}, "r²SCAN+rVV10_structure_of_the_polar_phase": {"cell_A": [[10.543, 0.0, 0.0], [0.0, 10.15, 0.0], [0.0, 0.0, 10.207]], "fractional_positions": {"Ce": "0.9896 0.9985 0.9931; 0.7379 0.7548 0.4931; 0.7592 0.4929 0.7526; 0.2609 0.0002 0.2468", "Hf": "0.9858 0.9943 0.5010; 0.0188 0.7555 0.7473; 0.0156 0.7558 0.2482; 0.9850 0.4895 0.0023; 0.9870 0.4875 0.5017; 0.0167 0.2599 0.7508; 0.0158 0.2651 0.2571; 0.7627 0.9903 0.7465; 0.7662 0.9948 0.2490; 0.7336 0.7606 0.0045; 0.7669 0.4893 0.2476; 0.7303 0.2584 0.0009; 0.7336 0.2541 0.4978; 0.4865 0.9920 0.9979; 0.4827 0.9889 0.5022; 0.5133 0.7609 0.7537; 0.5127 0.7592 0.2463; 0.4824 0.4917 0.0018; 0.4818 0.4880 0.5000; 0.5147 0.2526 0.7484; 0.5180 0.2610 0.2509; 0.2662 0.9889 0.7501; 0.2362 0.7514 0.9975; 0.2340 0.7565 0.4991; 0.2686 0.4909 0.7507; 0.2669 0.4921 0.2533; 0.2350 0.2646 0.0013; 0.2353 0.2598 0.5066", "O": "0.8626 0.8534 0.8710; 0.8913 0.8609 0.6275; 0.8708 0.8656 0.3692; 0.8778 0.8499 0.1274; 0.9403 0.5912 0.8258; 0.8252 0.5810 0.5674; 0.9283 0.5943 0.3245; 0.8153 0.5867 0.0661; 0.8734 0.3449 0.8823; 0.8863 0.3463 0.6223; 0.8668 0.3582 0.3770; 0.8845 0.3568 0.1289; 0.9264 0.0914 0.8038; 0.8123 0.0842 0.5625; 0.9349 0.0954 0.3215; 0.8145 0.0961 0.0755; 0.6164 0.8977 0.8759; 0.6247 0.8962 0.6284; 0.6135 0.8992 0.3698; 0.6331 0.8964 0.1248; 0.6802 0.6711 0.8260; 0.5673 0.6464 0.5845; 0.6777 0.6581 0.3035; 0.5643 0.6607 0.0662; 0.6069 0.3841 0.8806; 0.6278 0.3829 0.6201; 0.6173 0.3962 0.3741; 0.6336 0.3950 0.1250; 0.6821 0.1581 0.8218; 0.5677 0.1548 0.5708; 0.6847 0.1633 0.3186; 0.5672 0.1588 0.0738; 0.3671 0.8545 0.8742; 0.3816 0.8530 0.6257; 0.3713 0.8496 0.3781; 0.3870 0.8540 0.1186; 0.4335 0.5892 0.8240; 0.3165 0.5878 0.5704; 0.4332 0.5901 0.3217; 0.3172 0.5879 0.0733; 0.3643 0.3543 0.8743; 0.3833 0.3544 0.6266; 0.3659 0.3564 0.3772; 0.3837 0.3553 0.1268; 0.4327 0.0867 0.8157; 0.3169 0.0903 0.5731; 0.4372 0.0975 0.3278; 0.3235 0.0947 0.0567; 0.1230 0.8837 0.8679; 0.1371 0.8929 0.6229; 0.1100 0.8864 0.3789; 0.1353 0.8785 0.1222; 0.1859 0.6549 0.8205; 0.0681 0.6567 0.5722; 0.1827 0.6583 0.3208; 0.0675 0.6547 0.0711; 0.1185 0.3926 0.8778; 0.1339 0.3933 0.6292; 0.1181 0.4002 0.3783; 0.1339 0.3975 0.1285; 0.1740 0.1502 0.8328; 0.0695 0.1590 0.5753; 0.1789 0.1708 0.3355; 0.0821 0.1608 0.0930"}}, "notes_on_the_results": {"doubts": ["In every method the tetragonal cell has distorted with the cell's own period, and only 18 to 43% of the Hf and Zr that could have eight bonds keep them. That can halve its permittivity.", "In r²SCAN+rVV10 the tetragonal cell would deform if it were wholly free, so its permittivity is only that of a held cell. The other methods weren't tested for that."]}, "run_times": ["one phase's search with PET-MAD, and its r²SCAN+rVV10 relaxations in our DFT code, 3 runs (96 atoms): 242 to 567 s each on 4 vCPUs (AMD EPYC).", "one phase's search with PET-MAD, and its r²SCAN+rVV10 relaxations in our DFT code, 3 runs (96 atoms): 222 to 1,008 s each on 8 vCPUs (AMD EPYC).", "r²SCAN+rVV10 relaxations and responses to fields and strains, for 3 phases, in our DFT code (96 atoms): 13,576 s on 16 vCPUs (Intel Xeon).", "the phases relaxed again in r²SCAN, in our DFT code, with steps from PET-MAD (96 atoms): 312 s on 8 vCPUs (AMD EPYC).", "r²SCAN relaxations and responses to fields and strains, for 3 phases, in our DFT code (96 atoms): 3,477 s on 16 vCPUs (Intel Xeon).", "the phases relaxed again in PBEsol, in our DFT code, with steps from PET-MAD (96 atoms): 174 s on 8 vCPUs (AMD EPYC).", "PBEsol relaxations and responses to fields and strains, for 3 phases, in our DFT code (96 atoms): 1,913 s on 16 vCPUs (AMD EPYC).", "the phases relaxed again in LDA, in our DFT code, with steps from PET-MAD (96 atoms): 237 s on 8 vCPUs (AMD EPYC).", "LDA relaxations and responses to fields and strains, for 3 phases, in our DFT code (96 atoms): 1,474 s on 16 vCPUs (AMD EPYC).", "HSE06 relaxations and responses to fields and strains, for 3 phases, in our DFT code (96 atoms): 538 s on one H200."]}